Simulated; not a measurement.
{"film": "amorphous In–Sn oxide (In:Sn = 9:1)", "defect": "one added H", "series": "Added H atoms in amorphous In–Sn oxide (In:Sn = 9:1), from site to site", "method": "Plane-wave PAW DFT in our DFT code, at the one k-point (¼, ¼, ¼) and at the film's own fixed lattice. r²SCAN found the structures, with the middle of a smooth cutoff at 330 eV in the searches and then at 540 eV. HSE06, DD-PBE0 and HISS are single points at those structures, at 510 eV. DD-PBE0 has 1/ε∞ = 0.242 of exact exchange, by the film's calculated ε∞, and HISS is a double range-separated hybrid. An even number of electrons was relaxed without spin, and then tested for a lower magnetic state in r²SCAN, but in the hybrids only at saddles with a narrow gap. \"HSE06, relaxed\" is no single point, but has each structure converged again in HSE06. At each charge DFT relaxed starting structures about the site, and for a full shell that stayed there a learned potential proposed more. The lowest form at the site was taken, which needn't be the lowest in the cell. Where hops were searched, it then settled, step by step, into any lower minimum that it reaches with its electrons kept, either over less than 0.2 eV or, if that minimum is no hop away, by a way no higher than its lowest hop. Values are for the settled form unless they say otherwise. H was searched throughout one sphere, of radius 3.5 Å about an O, so its forms lie at different places. At +1 it's a hydroxyl. At −1 it was searched as H⁻ on metal, and separately as a hydroxyl beside two electrons that metals trap within 4.2 Å of the H, and a level takes the lower of those in each method unless it says otherwise. That second search mostly began by drawing two metals together as the O between them made way, or by making room for a lone pair on any Sn, Sb or Ge. It had no learned potential, hops or settling, so how fast its form arises is unknown, and charge 0 wasn't started from it. A hop moves an O or H by over 1.5 Å to another site, or changes what an H is bonded to. It keeps any trapped electrons at every minimum and saddle on its way, and in r²SCAN has a barrier back of at least 0.15 eV. Its barrier is r²SCAN's highest saddle over the start, with no zero-point energy or correction for images. Where it has several, those within 0.1 eV of that one were tested too, and some lower ones, as where its prefactor is large. Its rate adds the waiting time over any of them that lengthens the wait by a quarter or more in some method. An untested one may still be the slowest. A rate is along that one way, and counts no time in any minimum but the start. A hop's end may fall further. A single hop may be undone, so these aren't the activation energies of diffusion. Climbing-image nudged elastic bands (NEBs) ran towards the likeliest neighbouring minima. A saddle was sought at each hump, and any that converged was relaxed down both sides, until saddles, or NEBs with no hump, joined the two ends, or a few rounds had run. The lowest hops found are given, with each sort of end in turn. Rates are from harmonic transition-state theory with quantum modes and no thermal expansion, times Skodje and Truhlar's tunnelling factor for a parabolic barrier. A prefactor is one saddle's rate divided by exp(−barrier/kT), so it includes the zero-point energy, which the barrier leaves out. Every method's rate has r²SCAN's prefactor, in which any other mode within 15 cm⁻¹ of zero counts as 15. The modes are the whole cell's, at the lower cutoff. Structures and charges are r²SCAN's. A metal counts as bonded to O and to H within 2.65 and 2.45 Å for In and 2.6 and 2.35 Å for Sn. A bond to O is broken or made if it passes that by 0.15 Å on both sides. Coordinates are in Å from the O, the vacant site, the H or the middle of two H.", "film's_making": "The film is modelled by 6 cubic and periodic cells of 153 atoms, with no surface and no hydrogen of their own. They're fully oxidised (In at +3, Sn at +4), so no cation dopes them, and they have no carriers. A learned potential cooled each from a melt, at 30 K/ps from 1,900 to 700 K, at no pressure. Its cations began mixed at random, and cells so small can't show whether they would separate. 6 more of this film's cells were dropped for beginning to crystallise. r²SCAN relaxed the cells to zero pressure, though a cube keeps a shear stress, mostly of 1 to 2 GPa, and aged them: it put a vacancy (neutral, and +2) or a proton at each O, or a hydride beside each metal atom, relaxed, undid that and relaxed again, and kept forms that were over 0.04 eV lower with no O–O or metal–metal bond. A wider search can still find lower ones. A sputtered or ALD film isn't made so, and its structure may differ.", "known_errors": "A random sample of defects was repeated, across some tens of amorphous oxides of In or Sn with various other cations. At the same structures, 55 r²SCAN barriers differed in VASP by 0.04 eV (root mean square; 5% of their mean). Against the RPA at the same structures, 227 barriers differed by 14% of their mean in r²SCAN, 8% in HSE06, 7% in DD-PBE0 and 18% in HISS (root mean squares). On average r²SCAN's were 7% lower, and HISS's 7% higher. The following tests are of the same methods in amorphous In–Ga–Zn oxides, and not in this film. At 34 sites r²SCAN's search was repeated with twice the effort and another seed. Of their 50 lowest barriers, 37 stayed within 0.05 eV. The rest moved by a median of 24%, and three several-fold, mostly as the defect began in another form. At the full cutoff and with opposite finite differences, 12 hops' r²SCAN prefactors moved by 0.08 of a decade (root mean square; 20%), but the harmonic approximation itself wasn't tested. Converged again in cells eight times as large, in r²SCAN at the lower cutoff, 61 barriers moved by 0.10 eV (root mean square; 12% of their mean), and most where the defect rearranges the film widely. Nine more had saddles whose filled level lay over r²SCAN's conduction edge or within 0.3 eV of it, and at least four of those ionised. Even with their electrons kept at the defect, the nine fell by 25% on average (17% in HSE06 at those structures), and two by over 75%. ", "lab_check": "Nothing that this method gives for defects in this film has been checked against measurements. Against six measured amorphous oxides with Sn or Mg, HSE06's gaps were on average 31% too narrow, and HISS's and DD-PBE0's 12 and 15% off (root mean squares). What follows is of the same method in oxides of In, Ga and Zn alone. We found no measurement of single hops in a film, or of H⁻'s, so only H⁺'s long-range diffusion was tested. For H⁺ in crystalline In₂O₃, HSE06's diffusivity at 450 °C was 6 times the measured one, within our bar of 30 times, but its activation energy was 44% (0.21 eV) too high, which misses our bar of 25%. In amorphous InGaZnO₄, HSE06's diffusivity (a geometric mean of eight cells) was off from four measured ones by a factor of 12 (from the logarithms' root mean square), within the bar of 30, being about 12 times too low at 100 °C and 19 times too high at 400. Its activation energy was 54% (0.44 eV) over the slope through those four, which misses the bar of 25%, and the other methods' were 46 to 68% over. The search was widened after the first comparison, in which HSE06 had a factor of 14 and 61%. The four are from one study, by way of a later paper's figure, of films rich in H whose ratio we took to be 1:1:1, and don't lie on one line: deuterium's slope up to 200 °C is 0.89 eV, and H's from 300 °C is 1.29. In crystalline ZnO, where we set no bar as measured slopes disagree, HSE06's diffusivity at 300 °C was about 85 times two measured ones, which traps may lower. Models of films' anneals and transistors' drift that were built on like calculations have missed their tests against measurements.", "cell": {"atoms": "In54 Sn6 O93", "side_Å": 12.61, "film's_density_g/cm³": 6.94}, "site": "cell 4, site 77, an O that was chosen at random, apart from its cell's others", "charges": [{"charge": "+1", "start": {"hydrogen_is": "a hydroxyl", "hydrogen": [{"nearest_O_Å": 0.973, "next_O_Å": 2.15, "between_those_O_Å": 3.05, "nearest_O's_metals": "In at 2.19 Å (6 O), In at 2.29 Å (6 O), In at 2.30 Å (6 O)", "Bader_charge_e": 0.56}]}, "search": "32 relaxations at neighbouring places, 64 NEBs and 86 saddles", "hops": [{"hop": "the proton moves to another O", "saddles_on_the_way": 3, "at_the_highest": "H turns on its O", "H_moves_Å": [3.03], "film's_change": {"furthest_move": "In by 0.42 Å", "bonds_broken": "2 In–O"}, "saddle": {"its_unstable_mode_moves_most": "H", "hydrogen": [{"nearest_O_Å": 0.965, "next_O_Å": 2.16, "between_those_O_Å": 2.82, "nearest_O's_metals": "In at 2.17 Å (5 O), In at 2.27 Å (6 O), In at 2.41 Å (6 O)", "Bader_charge_e": 0.55}], "atoms_within_3.5_Å_of_the_moving_H_xyz": "H 0.00 0.00 0.00; O -0.41 -0.71 -0.50; O 0.76 1.83 -0.85; O 0.18 0.05 2.26; In 0.54 0.18 -2.23; In 0.08 1.97 1.25; In -0.58 -1.92 1.41; O 2.49 -0.33 0.04; In -2.82 -0.74 -0.57; O -2.52 -0.78 1.55; O -2.14 2.06 0.86; O -2.40 0.92 -1.76; In 2.41 -0.46 2.13; O -1.24 -3.09 -0.30; In 2.92 1.72 -0.29; O 2.33 1.76 1.82; O 1.35 -2.42 2.07", "imaginary_wavenumber_cm⁻¹": 251}, "end": {"hydrogen_is": "a hydroxyl", "hydrogen": [{"nearest_O_Å": 0.987, "next_O_Å": 1.84, "between_those_O_Å": 2.8, "nearest_O's_metals": "In at 2.14 Å (5 O), In at 2.26 Å (6 O), In at 2.31 Å (6 O)", "Bader_charge_e": 0.58}]}, "end_over_the_start_eV": {"r²SCAN": 0.33, "HSE06": 0.23, "DD-PBE0": 0.24, "HISS": 0.14, "HSE06, relaxed": 0.26}, "barrier_eV": {"r²SCAN": 0.57, "HSE06": 0.54, "DD-PBE0": 0.55, "HISS": 0.55, "HSE06, relaxed": 0.55}, "barrier's_range_across_methods": {"eV": 0.03, "percent_of_their_mean": 5}, "zero-point_change_eV": -0.02, "rates": {"100 °C": {"prefactor_THz": 3.8, "log10_of_the_rate_per_second": {"r²SCAN": 4.9, "HSE06": 5.2, "DD-PBE0": 5.2, "HISS": 5.1, "HSE06, relaxed": 5.2}, "range_in_decades": 0.4, "H's_rate_over_D's": 1.4}, "250 °C": {"prefactor_THz": 3.7, "log10_of_the_rate_per_second": {"r²SCAN": 7.1, "HSE06": 7.3, "DD-PBE0": 7.3, "HISS": 7.2, "HSE06, relaxed": 7.3}, "range_in_decades": 0.3, "H's_rate_over_D's": 1.3}, "400 °C": {"prefactor_THz": 3.6, "log10_of_the_rate_per_second": {"r²SCAN": 8.3, "HSE06": 8.5, "DD-PBE0": 8.5, "HISS": 8.4, "HSE06, relaxed": 8.5}, "range_in_decades": 0.2, "H's_rate_over_D's": 1.3}}}, {"hop": "the proton moves to another O", "saddles_on_the_way": 1, "H_moves_Å": [1.94], "film's_change": {"furthest_move": "O by 0.37 Å"}, "saddle": {"its_unstable_mode_moves_most": "H", "hydrogen": [{"nearest_O_Å": 1.186, "next_O_Å": 1.29, "between_those_O_Å": 2.43, "nearest_O's_metals": "In at 2.16 Å (5 O), In at 2.19 Å (6 O), In at 2.37 Å (6 O)", "Bader_charge_e": 0.6}], "atoms_within_3.5_Å_of_the_moving_H_xyz": "H 0.00 0.00 0.00; O 0.35 -1.09 -0.31; O 0.12 1.28 0.15; In 1.50 0.64 -1.45; O -1.00 -0.45 2.23; In 0.25 -2.12 1.61; In 0.09 1.50 2.29; In 0.15 -2.38 -2.03; O 0.18 2.06 -2.38; In -2.90 0.21 1.48; O 3.31 0.63 -0.47; In -1.88 2.14 -1.91; O -3.00 1.68 -0.19; O 1.44 -1.00 -3.01", "imaginary_wavenumber_cm⁻¹": 1071}, "end": {"hydrogen_is": "a hydroxyl", "hydrogen": [{"nearest_O_Å": 0.973, "next_O_Å": 2.33, "between_those_O_Å": 2.82, "nearest_O's_metals": "In at 2.19 Å (5 O), In at 2.26 Å (6 O), In at 2.38 Å (6 O)", "Bader_charge_e": 0.58}]}, "end_over_the_start_eV": {"r²SCAN": 0.26, "HSE06": 0.22, "DD-PBE0": 0.22, "HISS": 0.17, "HSE06, relaxed": 0.22}, "barrier_eV": {"r²SCAN": 0.58, "HSE06": 0.62, "DD-PBE0": 0.62, "HISS": 0.72, "HSE06, relaxed": 0.62}, "barrier's_range_across_methods": {"eV": 0.14, "percent_of_their_mean": 22}, "zero-point_change_eV": -0.14, "rates": {"100 °C": {"prefactor_THz": 1200.0, "log10_of_the_rate_per_second": {"r²SCAN": 7.2, "HSE06": 6.7, "DD-PBE0": 6.7, "HISS": 5.4, "HSE06, relaxed": 6.7}, "range_in_decades": 1.9, "H's_rate_over_D's": 5.7}, "250 °C": {"prefactor_THz": 260.0, "log10_of_the_rate_per_second": {"r²SCAN": 8.8, "HSE06": 8.5, "DD-PBE0": 8.5, "HISS": 7.5, "HSE06, relaxed": 8.5}, "range_in_decades": 1.3, "H's_rate_over_D's": 3.3}, "400 °C": {"prefactor_THz": 130.0, "log10_of_the_rate_per_second": {"r²SCAN": 9.8, "HSE06": 9.5, "DD-PBE0": 9.5, "HISS": 8.7, "HSE06, relaxed": 9.5}, "range_in_decades": 1.0, "H's_rate_over_D's": 2.5}}}, {"hop": "the proton moves to another O", "saddles_on_the_way": 4, "H_moves_Å": [2.64], "film's_change": {"furthest_move": "O by 0.57 Å", "move_over_0.5_Å": "1 O", "bonds_broken": "1 In–O", "bonds_made": "1 In–O"}, "saddle": {"its_unstable_mode_moves_most": "H", "hydrogen": [{"nearest_O_Å": 1.183, "next_O_Å": 1.21, "between_those_O_Å": 2.31, "nearest_O's_metals": "In at 2.06 Å (5 O), In at 2.28 Å (6 O), In at 2.64 Å (6 O)", "Bader_charge_e": 0.6}], "atoms_within_3.5_Å_of_the_moving_H_xyz": "H 0.00 0.00 0.00; O -0.43 -1.05 0.34; O 0.10 1.20 0.13; In 0.10 0.19 2.19; In -2.13 1.14 0.03; In -0.21 -1.09 -2.29; O -1.93 -0.01 -1.78; In 1.16 2.05 -1.44; O 0.89 0.51 -2.90; In -0.26 -3.08 0.09; O -1.88 1.16 2.20; O 1.07 -2.61 -1.56; O 2.04 -0.45 2.74", "imaginary_wavenumber_cm⁻¹": 659}, "end": {"hydrogen_is": "a hydroxyl", "hydrogen": [{"nearest_O_Å": 0.98, "next_O_Å": 2.25, "between_those_O_Å": 3.22, "nearest_O's_metals": "In at 2.16 Å (5 O), In at 2.29 Å (6 O), In at 2.51 Å (6 O)", "Bader_charge_e": 0.58}]}, "end_over_the_start_eV": {"r²SCAN": 0.29, "HSE06": 0.22, "DD-PBE0": 0.23, "HISS": 0.18, "HSE06, relaxed": 0.24}, "barrier_eV": {"r²SCAN": 0.59, "HSE06": 0.49, "DD-PBE0": 0.51, "HISS": 0.47, "HSE06, relaxed": 0.51}, "barrier's_range_across_methods": {"eV": 0.12, "percent_of_their_mean": 23}, "zero-point_change_eV": -0.1, "other_saddles_that_slow_it": [{"over_r²SCAN's_highest_eV": {"r²SCAN": -0.02, "HSE06": 0.04, "DD-PBE0": 0.03, "HISS": 0.05}, "imaginary_wavenumber_cm⁻¹": 272, "zero-point_change_eV": -0.01, "prefactor_THz": {"100 °C": 7.2, "250 °C": 7.4, "400 °C": 7.5}}], "rates": {"100 °C": {"prefactor_THz": 280.0, "log10_of_the_rate_per_second": {"r²SCAN": 5.2, "HSE06": 5.7, "DD-PBE0": 5.7, "HISS": 5.9, "HSE06, relaxed": 5.4}, "range_in_decades": 0.7, "H's_rate_over_D's": 1.4}, "250 °C": {"prefactor_THz": 120.0, "log10_of_the_rate_per_second": {"r²SCAN": 7.4, "HSE06": 7.8, "DD-PBE0": 7.7, "HISS": 7.9, "HSE06, relaxed": 7.5}, "range_in_decades": 0.5, "H's_rate_over_D's": 1.4}, "400 °C": {"prefactor_THz": 76.0, "log10_of_the_rate_per_second": {"r²SCAN": 8.6, "HSE06": 8.9, "DD-PBE0": 8.9, "HISS": 9.0, "HSE06, relaxed": 8.7}, "range_in_decades": 0.4, "H's_rate_over_D's": 1.4}}, "notes": ["Its rates, and H's over D's (in r²SCAN), count the other saddle given too, while the barrier and the prefactor beside them are those of r²SCAN's highest alone. A height over it is from single points at both saddles, as the search left them, with spin tested only at a narrow gap. Relaxed HSE06 takes HSE06's."]}], "notes": ["It also shifts to and from a neighbouring place, over less than 0.2 eV and with too low a barrier back to count as a hop."]}, {"charge": "−1", "start": {"hydrogen_is": "H on metal", "hydrogen": [{"nearest_O_Å": 2.46, "its_metals": "In at 1.86 Å (4 O), Sn at 1.90 Å (4 O)", "Bader_charge_e": -0.42}]}, "search": "22 relaxations at neighbouring places, 17 NEBs and 20 saddles", "ionising": "It can give electrons to the conduction band, as it becomes a hydroxyl. In r²SCAN the lowest such way found has its top 0.98 eV over the start. That is only an upper bound, and has no rate, since the band lies well over its true edge at this k-point.", "hops": [{"hop": "from H on metal to a hydroxyl", "saddles_on_the_way": 1, "H_moves_Å": [1.1], "film's_change": {"furthest_move": "O by 1.31 Å", "move_over_0.5_Å": "2 O", "bonds_broken": "2 In–O", "bonds_made": "4 In–O and 1 Sn–O"}, "saddle": {"its_unstable_mode_moves_most": "H", "hydrogen": [{"nearest_O_Å": 1.559, "its_metals": "Sn at 1.97 Å (4 O), In at 1.99 Å (4 O)", "Bader_charge_e": -0.17}], "atoms_within_3.5_Å_of_the_moving_H_xyz": "H 0.00 0.00 0.00; O 0.38 -1.45 -0.43; Sn -0.16 0.47 1.91; In 0.29 1.86 -0.63; O 0.60 0.63 -2.46; O 1.92 0.40 1.76; In 2.44 -1.24 0.38; O -1.72 1.72 1.44; In -0.01 -1.35 -2.61; In -1.36 -2.61 0.07; O -1.05 -1.23 2.47; O -2.89 -1.26 0.31; O 2.41 2.18 -0.78; O 0.65 3.15 1.22; O 1.57 -2.27 2.07", "imaginary_wavenumber_cm⁻¹": 880}, "end": {"hydrogen_is": "a hydroxyl", "hydrogen": [{"nearest_O_Å": 0.983, "next_O_Å": 2.55, "between_those_O_Å": 2.89, "nearest_O's_metals": "In at 2.23 Å (5 O), In at 2.31 Å (6 O), In at 2.37 Å (6 O)", "Bader_charge_e": 0.48}], "trapped_electrons": {"of_the_highest_filled_level": "In with 4 O has 11% (and gains 0.47 e), Sn with 4 O has 11% (and gains 0.63 e)", "closest_of_those_metals": "In–Sn at 2.82 Å, against 3.13 in the perfect film"}}, "end_over_the_start_eV": {"r²SCAN": -0.42, "HSE06": -0.48, "DD-PBE0": -0.48, "HISS": -0.36, "HSE06, relaxed": -0.47}, "barrier_eV": {"r²SCAN": 0.5, "HSE06": 0.56, "DD-PBE0": 0.56, "HISS": 0.7, "HSE06, relaxed": 0.57}, "barrier's_range_across_methods": {"eV": 0.2, "percent_of_their_mean": 34}, "zero-point_change_eV": -0.1, "rates": {"100 °C": {"prefactor_THz": 1100.0, "log10_of_the_rate_per_second": {"r²SCAN": 8.3, "HSE06": 7.5, "DD-PBE0": 7.5, "HISS": 5.6, "HSE06, relaxed": 7.3}, "range_in_decades": 2.7, "H's_rate_over_D's": 2.4}, "250 °C": {"prefactor_THz": 550.0, "log10_of_the_rate_per_second": {"r²SCAN": 9.9, "HSE06": 9.4, "DD-PBE0": 9.4, "HISS": 8.0, "HSE06, relaxed": 9.2}, "range_in_decades": 1.9, "H's_rate_over_D's": 1.8}, "400 °C": {"prefactor_THz": 410.0, "log10_of_the_rate_per_second": {"r²SCAN": 10.9, "HSE06": 10.5, "DD-PBE0": 10.5, "HISS": 9.4, "HSE06, relaxed": 10.3}, "range_in_decades": 1.5, "H's_rate_over_D's": 1.6}}, "notes": ["At the end, in r²SCAN, the highest filled level lies over the conduction edge or within 0.3 eV of it, so in a larger cell the band may take its electrons."]}, {"hop": "from H on metal to a hydroxyl", "saddles_on_the_way": 2, "at_the_highest": "a rearrangement on the way", "H_moves_Å": [2.96], "film's_change": {"furthest_move": "O by 1.37 Å", "move_over_0.5_Å": "7 O", "bonds_broken": "4 In–O and 1 Sn–O", "bonds_made": "7 In–O and 1 Sn–O"}, "saddle": {"its_unstable_mode_moves_most": "O", "hydrogen": [{"nearest_O_Å": 2.194, "its_metals": "Sn at 1.86 Å (5 O), In at 1.88 Å (5 O)", "Bader_charge_e": -0.39}], "moving_O's_metals": "In at 2.01 Å (5 O), In at 2.13 Å (6 O)", "atoms_within_3.5_Å_of_the_moving_O_xyz": "O 0.00 0.00 0.00; In 1.06 1.14 1.27; In -1.57 -1.08 -0.94; H 1.22 -1.24 -1.33; Sn 1.94 -1.96 0.23; O 2.11 -0.71 1.83; O -2.83 0.56 -0.28; O 2.61 1.36 -0.31; O -2.22 -1.71 1.05; O -1.38 1.91 1.86; In -1.69 2.49 -0.22; In 2.36 0.05 -2.08; O -1.21 -0.34 -2.91; In -2.80 0.26 1.90", "imaginary_wavenumber_cm⁻¹": 184}, "end": {"hydrogen_is": "a hydroxyl", "hydrogen": [{"nearest_O_Å": 0.992, "next_O_Å": 1.72, "between_those_O_Å": 2.71, "nearest_O's_metals": "In at 2.17 Å (6 O), In at 2.20 Å (6 O), In at 2.49 Å (6 O)", "Bader_charge_e": 0.6}], "trapped_electrons": {"of_the_highest_filled_level": "Sn with 3 O has 19% (and gains 0.87 e), In with 4 O has 9% (and gains 0.36 e)", "closest_of_those_metals": "Sn–In at 2.74 Å, against 3.13 in the perfect film"}}, "end_over_the_start_eV": {"r²SCAN": -0.86, "HSE06": -0.94, "DD-PBE0": -0.94, "HISS": -0.88, "HSE06, relaxed": -0.95}, "barrier_eV": {"r²SCAN": 1.0, "HSE06": 1.04, "DD-PBE0": 1.04, "HISS": 1.09, "HSE06, relaxed": 1.04}, "barrier's_range_across_methods": {"eV": 0.09, "percent_of_their_mean": 9}, "zero-point_change_eV": -0.04, "rates": {"100 °C": {"prefactor_THz": 120.0, "log10_of_the_rate_per_second": {"r²SCAN": 0.5, "HSE06": 0.0, "DD-PBE0": 0.0, "HISS": -0.7, "HSE06, relaxed": 0.1}, "range_in_decades": 1.2, "H's_rate_over_D's": 1.0}, "250 °C": {"prefactor_THz": 110.0, "log10_of_the_rate_per_second": {"r²SCAN": 4.4, "HSE06": 4.0, "DD-PBE0": 4.0, "HISS": 3.5, "HSE06, relaxed": 4.0}, "range_in_decades": 0.9, "H's_rate_over_D's": 1.0}, "400 °C": {"prefactor_THz": 110.0, "log10_of_the_rate_per_second": {"r²SCAN": 6.5, "HSE06": 6.2, "DD-PBE0": 6.2, "HISS": 5.8, "HSE06, relaxed": 6.3}, "range_in_decades": 0.7, "H's_rate_over_D's": 1.0}}}]}], "note_on_the_runs": "A run of rough relaxations has up to four, with the time of all and the steps of the longest.", "run_times": ["rough r²SCAN relaxations of a search, in our DFT code, 16 runs (154 atoms): 82 to 1,215 s each on 4 vCPUs (AMD EPYC, Intel Xeon).", "rough r²SCAN bands, with their saddles and descents, in our DFT code, 81 runs (154 atoms): 166 to 4,656 s each on 4 vCPUs (AMD EPYC, Intel Xeon).", "r²SCAN saddle search and single point, in our DFT code, 6 runs (154 atoms): 242 to 775 s each on 8 vCPUs (AMD EPYC, Intel Xeon).", "single points in HSE06, DD-PBE0, HISS, with the search for lower states, in our DFT code, 10 runs (154 atoms): 38 to 67 s each on one H100.", "HSE06 saddle search and single point, in our DFT code, 5 runs (154 atoms): 27 to 54 s each on one H100.", "r²SCAN relaxation and single point, in our DFT code, 5 runs (154 atoms): 159 to 636 s each on 8 vCPUs (AMD EPYC, Intel Xeon).", "HSE06 relaxation and single point, in our DFT code, 5 runs (154 atoms): 21 to 28 s each on one H100.", "the whole cell's rough r²SCAN force constants, by finite differences, in our DFT code, 9 runs (154 atoms): 150 to 243 s each on one H100.", "single points in r²SCAN, HSE06, DD-PBE0, HISS, with the search for lower states, in our DFT code, 4 runs (154 atoms): 37 to 58 s each on one H100."]}